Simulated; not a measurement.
{"formula": "La6NiCl11", "space_group": "C2/m", "property": "relaxed structure and formation energy", "method": {"name": "r²SCAN+rVV10", "program": "dft"}, "notes": ["A learned potential took the relaxation's first steps, and DFT finished it. No distortion of lower symmetry was looked for, except any that an order of spins or orbitals brings, so the crystal may be unstable against one.", "The hull is built from a list of measured and predicted phases of these elements, in the same method. Most of those were relaxed by a learned potential and then loosely by DFT, which in a few left the potential's cell as it was.", "In our tests the cohesive energies of 22 transition metals missed by 0.4 eV per atom on average, and a compound carries its elements' errors in proportion.", "A label such as La1 counts that element's sites, in the structure's order.", "The formation energy is relative to double hcp La, ferromagnetic fcc Ni and Cl₂ molecules.", "Our list of phases has no other structure of this formula, so none was compared.", "r²SCAN+rVV10 can choose the wrong magnetic order, or give one to a crystal that really has none."], "caution": "Some of these results are doubtful; see the notes after them.", "values": {"formation_energy_eV_per_atom": -2.404, "energy_above_hull_meV_per_atom": 0, "cohesive_energy_eV_per_atom": 4.89, "band_gap_eV": 0.06, "gap_is_direct": false, "least_direct_gap_eV": 0.1, "density_g_per_cm3": 4.32, "volume_Å3_per_atom": 27.4, "magnetic_order": "ferromagnetic", "kind_of_order_is_decided_in_this_method": false, "net_moment_μB_per_formula_unit": 1.0, "dimensions_of_bonding": 3, "is_polar": false, "nearest_neighbours_Å": {"La–Ni": 2.41, "La–Cl": 2.88}, "neighbours": {"La1": "1 Ni at 2.41 Å and 6 Cl at 2.88 to 3.07 Å", "La2": "7 Cl at 2.89 to 3.13 Å and 1 Ni at 3.17 Å", "Ni": "6 La (2 at 2.41 and 4 at 3.17 Å, the nearest two 180° apart) [octahedron, uneven bonds, angles 78 to 102°]", "Cl1": "6 La (2 at 2.94 and 4 at 3.07 Å)", "Cl2": "3 La (2 at 2.94 and 1 at 3.05 Å)", "Cl3": "4 La (1 at 2.95, 2 at 3.07 and 1 at 3.13 Å)", "Cl4": "3 La (1 at 2.88, 1 at 2.89 and 1 at 2.91 Å)"}, "shortest_distances_of_other_pairs_Å": {"La–La": 3.97}, "lowest_mixture_of_other_formulas": [{"formula": "LaCl3", "space_group": "P6_3/m", "share_of_atoms": 0.583, "formation_energy_eV_per_atom": -2.871, "structure_is_from": "the Materials Project"}, {"formula": "La8Ni4Cl7", "space_group": "C2/m", "share_of_atoms": 0.264, "formation_energy_eV_per_atom": -1.594, "structure_is_by_analogy": true}, {"formula": "LaCl", "space_group": "P6_3/mmc", "share_of_atoms": 0.153, "formation_energy_eV_per_atom": -1.954, "structure_is_by_analogy": true}], "energy_above_that_mixture_meV_per_atom": -10}, "structure": {"cell": {"a": 10.415, "b": 12.861, "c": 7.408, "beta": 96.29}, "sites": [["La", "4i", 0.1845, 0, 0.2272], ["La", "8j", 0.1477, 0.155, 0.7617], ["Ni", "2a", 0, 0, 0], ["Cl", "2c", 0, 0, 0.5], ["Cl", "4i", 0.3163, 0, 0.6162], ["Cl", "8j", 0.1202, 0.2182, 0.3591], ["Cl", "8j", 0.1499, 0.3572, 0.9385]], "relaxed_in": "r²SCAN+rVV10", "before_relaxation": {"source": "a guess, made by putting other elements into another crystal's structure, and relaxing or resizing it with learned potentials", "space_group": "C2/m", "cell": {"a": 10.556, "b": 12.973, "c": 7.374, "beta": 95.3}, "sites": [["La", "4i", 0.1837, 0, 0.2305], ["La", "8j", 0.1397, 0.1571, 0.7673], ["Ni", "2a", 0, 0, 0], ["Cl", "2c", 0, 0, 0.5], ["Cl", "4i", 0.3065, 0, 0.6238], ["Cl", "8j", 0.1231, 0.2173, 0.3573], ["Cl", "8j", 0.1532, 0.3581, 0.9407]]}}, "notes_on_the_results": {"notes": ["Through its 6 Cl, La1 shares faces with 2 La, edges with 4 La, and corners with 3 La (La–Cl–La 87 to 180°). Through its 7 Cl, La2 shares faces with 2 La, edges with 5 La, and corners with 4 La. That count leaves out Ni.", "The magnetic order is undecided, since the lowest states are too close to rank with confidence. The spins lie 7.4 Å or more apart and hardly couple, so they would be paramagnetic at all but the lowest temperatures.", "The band gap is indirect, from the zone-boundary point k = (0, 1, 0) to a point near k = (0.39, 0.03, −0.03). Both edges of the gap belong to the majority spin. The least direct gap within one spin lies at a point near k = (0.56, 0, −0.03). Here k is in the reciprocal axes of the conventional cell.", "In r²SCAN+rVV10, a gap as narrow as this crystal's is often half the real one, or less."], "on_the_method": {"known_error": "On compounds with a large volume per atom in our tests, it missed measured formation enthalpies by 0.06 eV per atom and volumes by 1.7% on average. Its competing phases and elements may have used any of our builds. Put on one zero, their energies agreed within 0.13 meV per atom in nine of ten, but about one magnetic run in fifty ended in another state."}}, "run_times": {"relaxation_and_ground_state": ["The learned potential PET-OMat, first guess at the structure, which DFT may not use (18 atoms): 9 s on 4 vCPUs (AMD EPYC).", "r²SCAN+rVV10 single point, 19 runs (spin-polarised): from 13 s (36 atoms, 20 k-points, light settings) to 77 s (18 atoms, 192 k-points) on 16 vCPUs, summing to 8.2 min.", "r²SCAN+rVV10 single point (18 atoms, 36 k-points, light settings): 22 s on 4 vCPUs (Intel Xeon).", "r²SCAN+rVV10 relaxation, 2 runs (18 atoms, spin-polarised): 31 s (75 k-points, 2 steps) and 56 s (36 k-points, 8 steps) on 16 vCPUs (Intel Xeon).", "r²SCAN+rVV10 single point with band energies, 3 runs (18 atoms, 192 k-points, spin-polarised): from 52 s (bands at 15 k-points) to 2.2 min (bands at 90 k-points) on 16 vCPUs (Intel Xeon), summing to 4.8 min.", "Together these used 3.9 vCPU-hours."]}}